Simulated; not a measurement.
{"formula": "Li(NH3)2Br", "space_group": "C2/c", "property": "refractive index and optical absorption", "method": {"name": "r²SCAN+rVV10 by independent particles, moved to HSE06's gap, without excitons, local fields, phonons or spin–orbit coupling", "program": "dft", "known_error": "In our tests on three crystals of molecules or rare-gas atoms the refractive index was 6 to 9% too high, partly because their relaxed cells are denser than the measured ones."}, "notes": ["The onsets rest on HSE06's gap, which is too narrow in such crystals, and leave out excitons, which lower a real edge and so take back much of that error, or reverse it. In our two tests, that gap lay 0.3 and 0.4 eV above the measured edge of absorption.", "The remaining notes are on the crystal's structure and ground state.", "In a crystal of molecules, the gap in r²SCAN+rVV10 was typically 35 to 45% narrower than by G₀W₀ in our tests."], "caution": "Some of these results are doubtful; see the notes after them.", "values": {"refractive_index_at_long_wavelengths": 1.56, "electronic_permittivity": 2.43, "refractive_index_at_589_nm": 1.58, "refractive_index_at_589_nm_by_polarisation": {"along b": 1.56, "at 13° from a": 1.58, "at 23° from c": 1.59}, "birefringence_at_long_wavelengths": 0.027, "birefringence_at_589_nm": 0.029, "abbe_number": 42, "onset_of_direct_absorption_at_1_per_μm_eV": 5.63, "onset_above_band_gap_eV": 0.15, "onset_of_direct_absorption_at_10_per_μm_eV": 6.29, "direct_absorption_at_589_nm_per_μm": 0, "efficiency_of_an_ideal_solar_cell_0.5_μm_thick_by_direct_absorption_percent": 0.0}, "structure": {"cell": {"a": 6.554, "b": 13.413, "c": 6.443, "beta": 125.9}, "sites": [["Li", "4e", 0, 0.0877, 0.25], ["N", "8f", 0.3295, 0.1593, 0.3883], ["H", "8f", 0.143, 0.2659, 0.5837], ["H", "8f", 0.0061, 0.3727, 0.4664], ["H", "8f", 0.3194, 0.1464, 0.2265], ["Br", "4e", 0, 0.9038, 0.25]], "relaxed_in": "r²SCAN+rVV10", "starting_structure": "a calculated one from the Alexandria database"}, "ground_state": {"method": "r²SCAN+rVV10", "program": "dft", "energy_above_hull_meV_per_atom": 6, "magnetic_order": "none"}, "notes_on_the_results": {"notes": ["Every transition is moved up by 0.83 eV, which makes the least direct gap 5.58 eV, as in HSE06. The band gap in HSE06 is 5.47 eV, and without phonons nothing is absorbed between the two.", "The transition across r²SCAN+rVV10's least direct gap, at Γ, is allowed: its Kane energy 2|p|²/m is 1.93 eV, as a mean over polarisations. Another strong transition lies only 0.09 eV higher, and isn't counted.", "Some polarisation reaches 1 per μm at 5.58 eV, and at 5.81 eV all of them do, a spread of 0.22 eV. The first polarisation lies at 18° from a and the last along b, 90° apart.", "Up to 13 eV, the mean ε₂, smoothed by 0.1 eV, has peaks of 3.2 at 8.6 eV and 3.1 at 10.7 eV.", "Spin–orbit coupling, which is left out, narrows the band gap by 0.07 eV, and may move the onsets by as much.", "The remaining notes are on the crystal's structure and ground state.", "The crystal's relaxation moved far from the starting structure."]}, "run_times": {"this_property": ["HSE06 single point with band energies (20 atoms, 24 k-points, bands at 3 k-points): 14 s on 16 vCPUs (Intel Xeon).", "r²SCAN+rVV10 single point with independent-particle optics (20 atoms, 90 k-points, 45-point k-mesh for the optics, 80 bands, k·p interpolation between the k-points): 29 s on 16 vCPUs (Intel Xeon).", "r²SCAN+rVV10 single point with independent-particle optics (20 atoms, 90 k-points, 1 k-point for the optics, 35 empty bands): 13 s on 16 vCPUs (Intel Xeon).", "Together these used 15 vCPU-minutes."]}}